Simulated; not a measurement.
{"formula": "Mg14HfAl", "space_group": "Amm2", "property": "Bader charges", "method": {"name": "r²SCAN, with Bader's analysis of an all-electron density by linearised augmented plane waves (LAPW), on the structure that was relaxed by PAW", "program": "The DFT code, after a first analysis in the DFT code", "known_error": "LAPW is used since a first analysis by PAW showed a very flat density between the atoms. There a small change of the density can create, remove or multiply the electrons outside the atoms, and the DFT code warns that even a small error or strain can change an atom's charge by over 1 e. We give no figure for LAPW's own error, and these values are for one functional, one volume and one k-mesh, and for its default basis. A larger basis can still change or remove a faint maximum."}, "notes": ["Sites are numbered by element in the order of the structure's list, and are given only where an element's atoms differ by 0.05 e or more.", "A Bader charge is not an oxidation state: in a salt it's usually smaller, and in an alloy it also counts how the atoms share the space.", "Our own script averages the atoms' charges, and gives any maximum of the density on a bond between two like atoms of a non-metal or metalloid to those atoms.", "Electrons between the atoms, as in an electride, count as an atom's unless the density has a maximum there.", "The values leave out spin–orbit coupling."], "caution": "The crystal's structure or ground state is in some doubt; see the notes after the results.", "values": {"mean_charges_e": {"Mg": 0.54, "Hf": -4.29, "Al": -2.55}, "charges_of_unlike_sites_e": {"Mg1": -0.16, "Mg2": -0.83, "Mg3": 0.38, "Mg4": 0.49, "Mg5": 0.23, "Mg6": 1.15, "Mg7": 1.0}, "mean_basin_volumes_Å3": {"Mg": 16.7, "Hf": 65.8, "Al": 42.8}, "electrons_outside_the_atoms_per_formula_unit": 0.7}, "structure": {"cell": {"a": 10.168, "b": 6.173, "c": 11.112}, "sites": [["Mg", "2a", 0, 0, 0.0005], ["Mg", "2a", 0, 0, 0.5], ["Mg", "4c", 0.2497, 0, 0.661], ["Mg", "4c", 0.2581, 0, 0.1591], ["Mg", "4d", 0, 0.2481, 0.25], ["Mg", "4e", 0.5, 0.2475, 0.7533], ["Mg", "8f", 0.2542, 0.2472, 0.4141], ["Hf", "2b", 0.5, 0, 0.5045], ["Al", "2b", 0.5, 0, 0.997]], "relaxed_in": "r²SCAN", "starting_structure": "a calculated one from the Alexandria database"}, "ground_state": {"method": "r²SCAN", "program": "dft", "energy_above_hull_meV_per_atom": 85, "magnetic_order": "none"}, "notes_on_the_results": {"notes": ["The density has maxima away from the nuclei, whose 0.70 electrons per formula unit belong to no atom.", "The cell's one such maximum is faint: on the way to a nearby nucleus the density falls by only 0.056%. The charges of a formula unit's atoms add up to the electrons outside the atoms, and so depend on it too.", "Without the faint maxima, the charge of one of Mg's sites would be about 0.23 e lower, by a rough estimate that shares each maximum equally among its nearest atoms.", "A run by PAW on the same build, with a cutoff of 700 eV, has 0.68 electrons per formula unit outside the atoms, and the same charges within 0.04 e.", "The remaining notes are on the crystal's structure and ground state.", "Learned potentials relaxed some other structures of this formula and put them higher, and DFT didn't calculate them, so one may still be lower."]}, "run_times": {"this_property": ["r²SCAN single point with Bader charges (16 atoms, 847 k-points): 82 s on 16 vCPUs (Intel Xeon).", "r²SCAN all-electron LAPW single point with Bader charges (16 atoms, 847 k-points): 10 min on 4 vCPUs (Intel Xeon).", "r²SCAN single point with Bader charges (16 atoms, 847 k-points, 700 eV cutoff): 2.6 min on 4 vCPUs (Intel Xeon).", "Together these used 73 vCPU-minutes."]}}